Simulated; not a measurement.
{"formula": "MgSbS2Br", "space_group": "C2/m", "property": "effective masses", "method": {"name": "r²SCAN+rVV10 without spin–orbit coupling or phonons, as the bare bands' conductivity masses, averaged over each edge's carriers at 300 K", "program": "The DFT code and BoltzTraP2 26.3.1", "known_error": "In our tests against HSE06 with spin–orbit coupling, r²SCAN's mean masses were 8% off for the electrons of 12 semiconductors and 13% off for the holes of nine, which were mostly too light."}, "notes": ["The layers lie in the bc plane.", "By the lengths of its bonds it only just counts as layered, so the mass within its layers needn't be that of separate sheets.", "A carrier's mass is the harmonic mean over directions.", "The distance to the next band is the least at one k-point, among the states within 0.1 eV of the edge.", "Spin–orbit coupling on its heavy atoms can change the masses markedly.", "Coordinates of k are in the reciprocal axes of the conventional cell.", "The remaining notes are on the crystal's structure and ground state.", "The gap in r²SCAN+rVV10 is typically 20 to 30% too narrow, by our tests."], "values": {"electron_mass_mₑ": 0.48, "electron_masses_by_direction_mₑ": {"along b": 0.2, "at 22° from the normal to the ab plane": 0.96, "at 14° from [10−1]": 6.2}, "electron_mass_within_layers_mₑ": 0.34, "electron_density_of_states_mass_mₑ": 1.4, "effective_density_of_conduction_states_at_300_K_per_cm3": 4.3e+19, "conduction_bottom_at": "zone-boundary point k = (1, 0, 0)", "distance_to_the_next_conduction_band_eV": 0.5, "hole_mass_mₑ": 2.2, "hole_masses_by_direction_mₑ": {"along b": 1.7, "along c": 2.1, "along a": 3.4}, "hole_mass_within_layers_mₑ": 1.9, "hole_density_of_states_mass_mₑ": 2.8, "effective_density_of_valence_states_at_300_K_per_cm3": 1.2e+20, "valence_top_at": "zone-boundary point k = (0, 0, 0.5)", "distance_to_the_next_valence_band_eV": 0.07}, "structure": {"cell": {"a": 12.613, "b": 3.835, "c": 9.605, "beta": 91.29}, "sites": [["Mg", "2a", 0, 0, 0], ["Mg", "2c", 0, 0, 0.5], ["Sb", "4i", 0.2926, 0, 0.1909], ["S", "4i", 0.0736, 0, 0.7568], ["S", "4i", 0.3608, 0, 0.9508], ["Br", "4i", 0.3671, 0, 0.5674]], "relaxed_in": "r²SCAN+rVV10", "starting_structure": "a calculated one, made by putting other elements into a structure from the Materials Project or the Crystallography Open Database and relaxing it with the learned potential PET-OMat"}, "ground_state": {"method": "r²SCAN+rVV10", "program": "dft", "energy_above_hull_meV_per_atom": 0, "magnetic_order": "none"}, "run_times": {"this_property": ["r²SCAN+rVV10 single point with band energies, 5 runs (10 atoms, 40 k-points): from 7 s (bands at 286 k-points) to 19 s (bands at 320 k-points) on 16 vCPUs, summing to 56 s.", "r²SCAN+rVV10 single point with band energies (10 atoms, 40 k-points, bands at 2 k-points): 7 s on 4 vCPUs (AMD EPYC).", "BoltzTraP2, band interpolation and Boltzmann transport (10 atoms, 3 bands, 593 irreducible k-points): 6 s on 4 vCPUs (Intel Xeon).", "Together these used 16 vCPU-minutes."]}}